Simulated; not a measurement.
{"formula": "Sr2Pt4ZnSb3", "space_group": "P-4m2", "property": "electric field gradients and quadrupole couplings", "method": {"name": "r²SCAN", "program": "dft", "known_error": "These runs use's own PAW data, which differ from the ground state's."}, "notes": ["The gradients are for atoms at rest. Vzz is the tensor's principal value of largest size. A coupling is the size of eQVzz/h, for the isotope's tabulated quadrupole moment Q (Stone, IAEA, INDC(NDS)-0833, 2021). A site's number counts its element's sites in the structure's order.", "Spin–orbit coupling is left out, which can move the gradients at and beside Pt and Sb. In our tests it moved some heavy elements' by next to nothing, and Bi's in Bi₂Se₃ by over half."], "caution": "Some of these results are doubtful; see the notes after them.", "structure": {"cell": {"a": 4.625, "c": 10.45}, "sites": [["Sr", "2g", 0, 0.5, 0.2496], ["Pt", "1a", 0, 0, 0], ["Pt", "1b", 0.5, 0.5, 0], ["Pt", "2g", 0, 0.5, 0.6184], ["Zn", "1c", 0.5, 0.5, 0.5], ["Sb", "1d", 0, 0, 0.5], ["Sb", "2g", 0, 0.5, 0.8701]], "relaxed_in": "r²SCAN", "starting_structure": "a calculated one from the Alexandria database"}, "values": {"sites": {"Sr": {"Vzz_1e21_V_per_m2": -0.17, "asymmetry": 0.7, "isotope": "87Sr", "quadrupole_coupling_size_MHz": 1.25, "highest_NQR_line_MHz": 0.2}, "Pt1": {"Vzz_1e21_V_per_m2": 1.28, "asymmetry": 0.0, "Vzz_axis": "along c"}, "Pt2": {"Vzz_1e21_V_per_m2": 1.27, "asymmetry": 0.0, "Vzz_axis": "along c"}, "Pt3": {"Vzz_1e21_V_per_m2": 20.4, "asymmetry": 0.39, "Vzz_axis": "at right angles to c"}, "Zn": {"Vzz_1e21_V_per_m2": 3.14, "asymmetry": 0.0, "isotope": "67Zn", "quadrupole_coupling_size_MHz": 9.27, "highest_NQR_line_MHz": 2.78}, "Sb1": {"Vzz_1e21_V_per_m2": -6.06, "asymmetry": 0.0, "isotope": "121Sb", "quadrupole_coupling_size_MHz": 79.6, "highest_NQR_line_MHz": 23.9}, "Sb2": {"Vzz_1e21_V_per_m2": 1.01, "asymmetry": 0.96, "isotope": "121Sb", "quadrupole_coupling_size_MHz": 13.2, "highest_NQR_line_MHz": 3.52}}}, "ground_state": {"method": "r²SCAN", "program": "dft", "energy_above_hull_meV_per_atom": 15, "magnetic_order": "none"}, "notes_on_the_results": {"notes": ["At Pt1, a coarser mesh of k-points changes the gradient by 14%.", "At Pt2, a coarser mesh of k-points changes the gradient by 15%.", "By Löwdin's projections in the DFT code, Pt1's d orbitals hold 9.15 electrons, and dxy + dx²−y² − (dxz + dyz)/2 − dz² is +0.01, with z along the axis of Vzz; Pt2's d orbitals hold 9.15 electrons, and dxy + dx²−y² − (dxz + dyz)/2 − dz² is +0.01, with z along the axis of Vzz; Pt3's d orbitals hold 9.19 electrons, and dxy + dx²−y² − (dxz + dyz)/2 − dz² is −0.06, with z along the axis of Vzz. These counts move charge from anions to cations, so they compare only between sites with like neighbours, and to about 0.03 electron. A positive imbalance makes Vzz more positive, but uneven p orbitals, which aren't counted, often outweigh it.", "The gradient at Pt1, Pt2 and Pt3 is what is left of large parts that cancel.", "At Sr, Zn, Sb1 and Sb2, a coarser mesh of k-points may change the gradient by up to a quarter, or by 0.04 × 10²¹ V/m² where it is small.", "We haven't compared a gradient at Pt1, Pt2 and Pt3 with measurement, so the known error doesn't cover it.", "Where the asymmetry is near 1, Vzz's sign and axis say little."]}, "run_times": {"this_property": ["r²SCAN single point with electric field gradients (10 atoms, 1,800 k-points): 1.8 min on 4 vCPUs (Intel Xeon).", "r²SCAN single point with electric field gradients on a coarser k-mesh as a check (10 atoms, 800 k-points): 2.5 min on 4 vCPUs (Intel Xeon).", "r²SCAN single point (10 atoms, 384 k-points): 44 s on 4 vCPUs (AMD EPYC).", "Together these used 20 vCPU-minutes."]}}